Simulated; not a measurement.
{"formula": "CaMgAg", "space_group": "Cmcm", "property": "Bader charges", "method": {"name": "r²SCAN, with Bader's analysis of the density", "program": "our DFT code", "known_error": "In our tests on over 100 crystals, our DFT code's and VASP's mean charges of an element differed by 0.01 e in the median, and by about 0.3 e at most, in perchlorates, where our DFT code's match a calculation with all the electrons."}, "notes": ["A Bader charge is not an oxidation state: in a salt it's usually smaller, and in an alloy it also counts how the atoms share the space.", "Our own script averages the atoms' charges, and gives any maximum of the density on a bond between two like atoms of a non-metal or metalloid to those atoms.", "Electrons between the atoms, as in an electride, count as an atom's unless the density has a maximum there."], "caution": "The crystal's structure or ground state is in some doubt; see the notes after the results.", "structure": {"cell": {"a": 4.52, "b": 10.906, "c": 6.073}, "sites": [["Ca", "4c", 0, 0.2942, 0.25], ["Mg", "4a", 0, 0, 0], ["Ag", "4c", 0, 0.584, 0.25]], "relaxed_in": "r²SCAN", "starting_structure": "a calculated one from the Open Quantum Materials Database"}, "values": {"mean_charges_e": {"Ca": 1.33, "Mg": 1.02, "Ag": -2.35}, "mean_basin_volumes_Å3": {"Ca": 16.4, "Mg": 13.6, "Ag": 44.8}}, "ground_state": {"method": "r²SCAN", "program": "our DFT code", "energy_above_hull_meV_per_atom": 14, "magnetic_order": "none"}, "notes_on_the_results": {"notes": ["The remaining notes are on the crystal's structure and ground state.", "The crystal's relaxation began in space group Pnma with 12 atoms in the primitive cell, and ended within 0.03 Å of the higher symmetry of space group Cmcm.", "The crystal lies 14 meV per atom above another structure of this formula, one from OQMD in space group Pnma."]}, "run_times": {"this_property": ["Our DFT code, r²SCAN single point with Bader charges (6 atoms, 600 k-points): 28 s on 4 vCPUs (Intel Xeon)."]}}